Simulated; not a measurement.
{"formula": "AgGa8", "space_group": "I4/mmm", "property": "electric field gradients and quadrupole couplings", "method": {"name": "r²SCAN", "program": "dft", "known_error": "In our tests on 74 crystals, 83 quadrupole couplings of various elements lay typically 10% from the measured ones, and within 25% four times in five, though small ones can be far off."}, "caution": "Some of these results are doubtful; see the notes after them.", "structure": {"cell": {"a": 8.8, "c": 4.094}, "sites": [["Ag", "2a", 0, 0, 0], ["Ga", "8h", 0.335, 0.335, 0], ["Ga", "8i", 0.3308, 0, 0]], "relaxed_in": "r²SCAN", "starting_structure": "a calculated one from the Alexandria database"}, "values": {"sites": null}, "ground_state": {"method": "r²SCAN", "program": "dft", "energy_above_hull_meV_per_atom": 131, "magnetic_order": "none"}, "notes_on_the_results": {"notes": ["The gradients are for atoms at rest. Vzz is the tensor's principal value of largest size, in 10²¹ V/m², and η its asymmetry. C_Q is the size of eQVzz/h, for ⁶⁹Ga, which has spin 3/2 and Q = +171 mb (Stone, IAEA, INDC(NDS)-0833, 2021). A site's number counts its element's sites in the structure's order. None is given as a value, since a gradient at Ga didn't settle.", "The gradient at Ga1 didn't settle, since its Vzz of about +0.04 changes by 0.10 on a coarser mesh of k-points.", "The gradient at Ga2 didn't settle, since its Vzz of about +0.50 changes by 0.17 on a coarser mesh of k-points.", "Vzz at other sites: Ag +0.03. Vzz at Ag is unsure, since it changes much with the k-points.", "At another element's site that isn't called unsure, a coarser mesh of k-points may change the gradient by up to a quarter, or by 0.04 × 10²¹ V/m² where it is small."]}, "run_times": {"this_property": ["r²SCAN single point with electric field gradients (9 atoms, 2,560 k-points): 14 s on 16 vCPUs (AMD EPYC).", "r²SCAN single point with electric field gradients (9 atoms, 1,296 k-points): 24 s on 4 vCPUs (AMD EPYC).", "Together these used 5.3 vCPU-minutes."]}}